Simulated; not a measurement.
{"formula": "LiAuSn", "space_group": "P6_3/mmc", "property": "Bader charges", "method": {"name": "r²SCAN, with Bader's analysis of the density", "program": "our DFT code", "known_error": "In our tests on over 100 crystals, our DFT code's and VASP's mean charges of an element differed by 0.01 e in the median, and by about 0.3 e at most, in perchlorates, where our DFT code's match a calculation with all the electrons."}, "notes": ["A Bader charge is not an oxidation state: in a salt it's usually smaller, and in an alloy it also counts how the atoms share the space.", "Our own script averages the atoms' charges, and gives any maximum of the density on a bond between two like atoms of a non-metal or metalloid to those atoms.", "Electrons between the atoms, as in an electride, count as an atom's unless the density has a maximum there.", "The values leave out spin–orbit coupling."], "structure": {"cell": {"a": 4.714, "c": 6.021}, "sites": [["Li", "2a", 0, 0, 0], ["Au", "2c", "1/3", "2/3", 0.25], ["Sn", "2d", "1/3", "2/3", 0.75]], "relaxed_in": "r²SCAN", "starting_structure": "a measured one from the Crystallography Open Database"}, "values": {"mean_charges_e": {"Li": 0.88, "Au": -1.17, "Sn": 0.29}, "mean_basin_volumes_Å3": {"Li": 3.9, "Au": 29.5, "Sn": 24.5}}, "ground_state": {"method": "r²SCAN", "program": "our DFT code", "energy_above_hull_meV_per_atom": 0, "magnetic_order": "none"}, "run_times": {"this_property": ["Our DFT code, r²SCAN single point with Bader charges (6 atoms, 968 k-points): 11 s on 4 vCPUs (AMD EPYC)."]}}